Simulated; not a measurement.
{"formula": "GaAs", "space_group": "P4_2/mnm", "property": "orbital make-up of the electronic states", "method": {"name": "r²SCAN+rVV10, with Löwdin's projections of the states", "program": "our DFT code", "known_error": "In our tests on 61 crystals, our DFT code and VASP agreed within 0.05 eV on a centre and 1 point on a share nine times in ten, but another choice of orbitals often changes a share by 10 to 60% of itself, and typically moves a centre by 0.1 eV, or by 0.3 for an early metal's d and 0.7 for a metal's p."}, "notes": ["Our DFT code projects the states on free atoms' orbitals, made orthogonal by Löwdin's method, and our own script averages over energy, so counts and shares are approximate.", "A shell's centre is the mean energy of the middle 80% of its filled states, over all its element's atoms, and its marks are the means around their 10% and 90% points. Its count includes its share of the bonds, so a formally empty shell has one too.", "Energies are from the valence-band top, and states are counted down to −17 eV. A shell may have gaps between its marks, so its centre is a mean and needn't be a level. Weight in a distant band can pull a mark far out, and the centre too.", "The shares of the highest filled and the lowest empty state are means over any states that are degenerate with them. Those within 0.3 eV can differ, since a flatter band nearby can outweigh that state.", "The rest of the states lies in shells that aren't named, such as most elements' outer s, or in no orbital, as between the atoms."], "caution": "The crystal's structure or ground state is in some doubt; see the notes after the results.", "structure": {"cell": {"a": 6.891, "c": 3.998}, "sites": [["Ga", "4f", 0.1755, 0.1755, 0], ["As", "4g", 0.1832, 0.8168, 0]], "relaxed_in": "r²SCAN+rVV10", "starting_structure": "a calculated one from the Alexandria database"}, "values": {"filled_shells": {"Ga 4s": {"electrons_per_atom": 1.1, "centre_eV": -6.99, "lower_mark_eV": -12.0, "upper_mark_eV": -3.6}, "Ga 4p": {"electrons_per_atom": 1.8, "centre_eV": null, "lower_mark_eV": null, "upper_mark_eV": -1.3}, "As 4s": {"electrons_per_atom": 1.4, "centre_eV": -11.0, "lower_mark_eV": -12.8, "upper_mark_eV": -6.5}, "As 4p": {"electrons_per_atom": 3.6, "centre_eV": -3.03, "lower_mark_eV": -6.5, "upper_mark_eV": -1.0}}, "shares_within_0.3_eV_of_the_valence_band_top_percent": {"As 4p": 84, "Ga 4p": 13, "the rest": 2}, "shares_within_0.3_eV_of_the_conduction_band_bottom_percent": {"Ga 4p": 32, "Ga 4s": 29, "As 4s": 20, "As 4p": 13, "the rest": 6}, "shares_of_the_highest_filled_state_percent": {"As 4p": 88, "Ga 4p": 10, "As 4s": 1, "the rest": 2}, "shares_of_the_lowest_empty_state_percent": {"Ga 4p": 34, "Ga 4s": 30, "As 4s": 21, "As 4p": 9, "the rest": 6}}, "ground_state": {"method": "r²SCAN+rVV10", "program": "our DFT code", "energy_above_hull_meV_per_atom": 94, "magnetic_order": "none"}, "notes_on_the_results": {"notes": ["Part of Ga 4p lies far down, among the s bands, which pull its lower mark down to −11.5 eV, and can pull its centre too, which comes out at −4.55 eV, so neither is given as a value.", "The remaining notes are on the crystal's structure and ground state.", "The crystal lies 94 meV per atom above another structure of this formula, a measured one (COD 9008845) in space group F-43m.", "At its size, the gap in r²SCAN+rVV10 is typically 20 to 40% too narrow, by our tests, and can be under half the real one."]}, "run_times": {"this_property": ["Our DFT code, r²SCAN+rVV10 single point with density of states (8 atoms, 200 k-points, 896-point k-mesh for the density of states): 12 s on 16 vCPUs (AMD EPYC)."]}}